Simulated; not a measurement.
{"formula": "Fe3Co4Si", "space_group": "I4/mmm", "property": "phonon-limited electrical resistivity", "method": {"name": "An attempt at harmonic phonons and their coupling to each spin's electrons by linear response in PBEsol, without spin–orbit coupling", "program": "dft", "known_error": "It leaves out magnons and disorder of the spins, and in our tests it gave 0.24 to 0.79 times the measured resistivities of seven magnets that are ordered at 300 K, and Fe's current a polarisation of 21%, against 77% measured in a film (arXiv:2412.20531)."}, "notes": ["It's in PBEsol since we don't run r²SCAN's linear response on magnets.", "The remaining notes are on the crystal's structure and ground state.", "r²SCAN puts the magnetic metals Cr, Fe and Co too low in energy beside many of their compounds, so one that has been made can seem unstable, most of all where that element is among its competing phases.", "r²SCAN can give a metal moments that are too large, or that the real one lacks, and can choose the wrong order."], "values": {"resistivity_300K_microohm_cm": null}, "structure": {"cell": {"a": 3.995, "c": 11.263}, "sites": [["Fe", "2a", 0, 0, 0], ["Fe", "4e", 0, 0, 0.2525], ["Co", "8g", 0, 0.5, 0.1244], ["Si", "2b", 0, 0, 0.5]], "relaxed_in": "r²SCAN", "starting_structure": "a calculated one from the Alexandria database"}, "ground_state": {"method": "r²SCAN", "program": "dft", "energy_above_hull_meV_per_atom": 13, "magnetic_order": "ferromagnetic"}, "notes_on_the_results": {"notes": ["No value is given. In PBEsol it has an imaginary harmonic phonon, of 2.8i meV at q = (0.25, 0.25, 1) in the reciprocal axes of the cell that is given. In this magnetic order the crystal may distort, or be held by its atoms' own motion, or the functional may be wrong. A mode this small can also come from too few k-points. In that phonon, Co has 52% of the atoms' mean square displacement and Fe 40%. That displacement is 55% along c and 45% in the plane of a and b. Of the mean square motion between Co and its nearest neighbours (Fe and Si), 4% is along the bonds and the rest across them. The run stops at the first phonon past about 2.5i meV, so any that it hadn't reached may be more strongly imaginary. There were 2 runs, in which the phonons' mesh, the k-points and the Fermi surface's mesh stood for supercells of the following widths. At 11, 33 and 88 Å, some phonons came out imaginary between the calculated wavevectors. At 16, 31 and 94 Å, a calculated phonon was imaginary, at 2.8i meV. For the linear response, the crystal was first relaxed again in PBEsol, where its volume is 4.0% smaller and its cell's proportions change by 4%. The moments within its atoms' spheres are 15% below the ground state's, and its net moment is 13.67 μB per formula unit, against the ground state's 15.72."]}, "run_times": {"this_property": ["PBEsol single point, 2 runs (8 atoms, spin-polarised): 6 s (100 k-points) and 35 s (972 k-points) on 4 vCPUs (Intel Xeon).", "PBEsol relaxation (8 atoms, 400 k-points, spin-polarised, 7 steps): 23 s on 4 vCPUs (Intel Xeon 6975P-C).", "PBEsol DFPT electron–phonon coupling with its ground state and Boltzmann resistivity, stopped early after an imaginary phonon, 2 runs (8 atoms, spin-polarised): 11 min (256 k-points, 32-point q-mesh) and 49 min (432 k-points, 16-point q-mesh) on 60 vCPUs (Intel Xeon).", "Together these used 60 vCPU-hours."]}}